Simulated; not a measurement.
{"formula": "TlMnCl3", "space_group": "Pm-3m", "property": "relaxed structure and ground state", "method": {"name": "MS2", "program": "VASP 6.6.1", "in_general": "The crystal is relaxed with density functional theory in VASP, a plane-wave PAW code, using MS2, a meta-GGA functional, with spin. DFT starts from a learned potential's guess (PET-MAD or PET-OMat) where that lies near the starting structure, and from the starting structure too where the guess goes far. A few collinear magnetic orders are tried wherever a moment survives, and the relaxation keeps the starting symmetry unless such an order lowers it. All this is at 0 K, for perfectly ordered crystals, without zero-point energy, spin–orbit coupling, a Hubbard U or long-range dispersion forces. VASP gives the energies, forces and stresses, and our own optimiser moves the atoms and the cell, with the stress corrected for the finite cutoff. In our tests, runs on one structure settled in states up to 0.17 eV per atom apart, and volumes were up to 8% too small.", "caveats": ["Spin–orbit coupling, which is left out, may narrow this gap. In our tests on 202 insulators with thallium, pooled over methods from PBE and r²SCAN to hybrids and G₀W₀, it took 0.15 eV off the gap in the median, and up to 1.0."]}, "structure": {"cell": {"a": 4.99}, "sites": [["Tl", "1a", 0, 0, 0], ["Mn", "1b", 0.5, 0.5, 0.5], ["Cl", "3c", 0, 0.5, 0.5]], "relaxed_in": "MS2", "starting_structure": "a calculated one from the Materials Project", "before_relaxation": {"space_group": "Pm-3m", "cell": {"a": 5.069}, "sites": [["Tl", "1a", 0, 0, 0], ["Mn", "1b", 0.5, 0.5, 0.5], ["Cl", "3c", 0, 0.5, 0.5]]}}, "values": {"volume_Å3_per_atom": 24.85, "density_g_per_cm3": 4.89, "formation_energy_eV_per_atom": -1.197, "band_gap_eV": 3.35, "least_direct_gap_eV": 3.35, "magnetic_order": "antiferromagnetic", "net_spin_moment_μB_per_formula_unit": 0.0, "largest_atomic_spin_moment_μB": 4.34}, "notes_on_the_results": {"notes": ["Relaxed TlMnCl₃: space group Pm-3m, 5 atoms in the primitive cell, 24.85 Å³ per atom, 4.89 g/cm³", "Neighbours: Tl has 12 Cl at 3.53 Å [TlCl₁₂ cuboctahedron]. Mn has 6 Cl at 2.49 Å [MnCl₆ octahedron]. Cl has 2 Mn at 2.49 Å (180° apart) and 4 Tl at 3.53 Å.", "Formation energy: −1.197 eV per atom, from hcp Tl (space group P6_3/mmc), antiferromagnetic distorted δ-Mn (space group I4/mmm, not its usual form) and Cl₂ molecules.", "Magnetism: antiferromagnetic, with no net moment. Spins are opposed in all of the Mn–Mn pairs at 4.99 Å and in none at 7.06 Å. The spins form alternating (111) layers, 2.9 Å apart. The pairs that Cl bridges at over 140° are Mn–Cl–Mn at 4.99 Å (180°), all opposed. The moments within atomic spheres, whose radii are about 0.4 of each atom's shortest bond and so grow with it, are Mn ±4.34 μB.", "This is the lowest state found from four collinear starts. On the structure relaxed from parallel spins, rougher runs with fewer k-points give the states these energies in meV per Mn, by the share of Mn–Mn pairs that are opposed: this order (all at 5.01 Å), −71; 2/3 at 5.01 Å, −52; 1/3 at 5.01 Å, −29; parallel, 0. With each relaxed and with the full k-points, this state lies 75 meV per Mn below parallel spins.", "Band gap (MS2): 3.35 eV, direct. That is in the zone of the magnetic cell, which is twice as large as the crystal's primitive cell and folds its bands. Spin–orbit coupling, which is left out, may narrow this gap. In our tests on 202 insulators with thallium, pooled over methods from PBE and r²SCAN to hybrids and G₀W₀, it took 0.15 eV off the gap in the median, and up to 1.0."]}, "run_times": {"this_calculation": ["The learned potential PET-OMat, first guess at the structure, which DFT may not use (5 atoms): 7 s on 4 vCPUs (AMD EPYC).", "VASP, MS2 single point, 5 runs (spin-polarised, light settings): from 73 s (5 atoms, 32 k-points) to 2.5 min (10 atoms, 16 k-points) on 4 vCPUs, summing to 11 min.", "The learned potential PET-OMat, finite-difference Hessian to precondition DFT's relaxation, 4 runs: from 8 s (10 atoms) to 11 s (5 atoms) on 4 vCPUs (AMD EPYC), summing to 37 s.", "VASP, MS2 relaxation, 4 runs (spin-polarised, 3 steps): from 3.8 min (5 atoms, 54 k-points) to 15 min (10 atoms, 5×5×5 k-mesh) on 16 vCPUs (AMD EPYC), summing to 34 min.", "VASP, MS2 single point with band energies (10 atoms, 5×5×5 k-mesh, bands at 24 k-points, spin-polarised): 8.7 min on 16 vCPUs (AMD EPYC).", "Together these used 12 vCPU-hours."]}}